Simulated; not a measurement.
{"formula": "Y2Au4Al", "space_group": "R-3m", "property": "optical response and colour of a metal", "method": {"name": "r²SCAN", "program": "dft", "known_error": "In our tests on 21 metals, its reflectance near 633 nm missed the measured one by 4 percentage points in the median, but by 19 to 28 in copper, TiN and AuAl₂, and in an earlier test by 38 in VN."}, "notes": ["The spectrum is that of independent particles, without local fields or spin–orbit coupling. The free electrons' damping isn't calculated, but taken as 0.1 eV. The transitions between bands are smeared by 0.1 eV, and their lifetimes, which would smooth peaks and dips, are left out.", "A reflectance is a flat surface's at normal incidence, and the colour is that of its mirror reflection in daylight. They and ε are means over polarisations. The film is free-standing and has that mean ε, and the sunlight is AM1.5G. The sphere is far smaller than the wavelength, and a value for a range is a mean over photon energy.", "r²SCAN puts the filled d bands of Au too high, so any transitions from them begin too low, in a true metal by some tenths of an eV.", "The lowest plasmon is taken as the first energy at which ε₁ rises through zero with an ε₂ under 2, or under 5 if that zero is sharp. The strongest peak of energy loss can lie far higher. Over 8 eV ε₁ often grazes zero, so the plasmon can be many eV wide, and another zero could have counted. Its energy hasn't been tested against measurement."], "values": {"unscreened_plasma_energy_of_free_electrons_eV": 3.9, "least_unscreened_plasma_energy_over_polarisations_eV": 3.38, "polarisation_of_plasmon_and_onset": "across c", "lowest_plasmon_eV": 12.47, "interband_onset_eV": null, "reflectance_percent": {"450 nm": 44, "550 nm": 50, "633 nm": 53, "650 nm": 54}, "permittivity_at_633_nm": {"ε1": -3.3, "ε2": 13}, "interband_ε2": {"0.5 eV": 64, "0.75 eV": 54, "1 eV": 37, "1.25 eV": 28, "1.5 eV": 21, "2 eV": 13, "3 eV": 9.5, "5 eV": 7.9}, "plasmonic_quality_−ε1/ε2_at_633_nm": 0.26, "colour_CIELAB": {"L*": 76, "a*": 1, "b*": 6, "C*": 6}, "sunlight_absorbed_by_an_opaque_piece_percent": 41, "daylight_through_a_10_nm_film_percent": 35, "width_of_hyperbolic_range_eV": 0.0, "absorption_of_a_small_sphere_in_water_um2_per_um3": {"400 to 700 nm": 22, "700 to 1350 nm": 5.9}, "mean_interband_ε2_from_800_to_2500_nm": 40}, "structure": {"cell": {"a": 4.486, "c": 25.527}, "sites": [["Y", "6c", 0, 0, 0.425], ["Au", "6c", 0, 0, 0.1854], ["Au", "6c", 0, 0, 0.3035], ["Al", "3a", 0, 0, 0]], "relaxed_in": "r²SCAN", "starting_structure": "a calculated one from the Alexandria database"}, "ground_state": {"method": "r²SCAN", "program": "dft", "energy_above_hull_meV_per_atom": 76, "magnetic_order": "none"}, "notes_on_the_results": {"notes": ["The free electrons' plasma energy is 3.90 eV (4.1 across c and 3.4 along c). The plasmon is given for light polarised across c, where the crystal conducts best. That polarisation's ε₁ first rises through zero at 2.59 eV, but with an ε₂ of 9.3 that is too damped to count as a plasmon. The lowest zero that is sharp, or has little loss, is the plasmon at 12.47 eV.", "Up to 8 eV, the mean ε₂ of the transitions between bands has a local peak of 9.9 at 3.9 eV. For light polarised across c, the ε₂ of the transitions between bands is already over 1 at 0.3 eV, the lowest energy that is looked at, so no onset is given. A clear window, in which it stays under 1 just above the plasmon, is looked for only where the plasmon lies under 5 eV.", "At 633 nm, depending on the polarisation, it reflects 54% across c and 51% along c, a contrast of 2 points by the unrounded values.", "The absorption of a small sphere of it in water has no strong, clear peak between 0.5 and 5 eV, but rises to 56 μm² per μm³ by 5 eV. The sphere's plasmon needs ε₁ near −3.5 and a small ε₂.", "From 4.40 eV to 6.52 eV, ε₁ is negative for one polarisation and positive for another, and that is the widest of several such stretches. But to count as hyperbolic it has to be larger in size than ε₂ in both, and no such range is 0.05 eV wide. Within that stretch it comes nearest at 5.04 eV, where ε is −1.5 + 8.5i across c and 1.2 + 6.6i along c."]}, "run_times": {"this_property": ["r²SCAN single point with independent-particle optics (7 atoms, 400 k-points, 105 bands, k·p interpolation between the k-points): 54 s on 4 vCPUs (Intel Xeon)."]}}